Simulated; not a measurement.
{"formula": "Rb5Hg2F12", "space_group": "C2/m", "property": "electric field gradients and quadrupole couplings", "method": {"name": "r²SCAN", "program": "dft", "known_error": "These runs use the DFT code's usual PAW data, as the ground state did."}, "notes": ["The gradients are for atoms at rest. Vzz is the tensor's principal value of largest size. A coupling is the size of eQVzz/h, for the isotope's tabulated quadrupole moment Q (Stone, IAEA, INDC(NDS)-0833, 2021). A site's number counts its element's sites in the structure's order.", "Spin–orbit coupling is left out, which can move the gradients at and beside Hg. In our tests it moved some heavy elements' by next to nothing, and Bi's in Bi₂Se₃ by over half.", "We haven't compared a gradient at Hg with measurement, so the known error doesn't cover it.", "The gradients are those of the magnetic state, whose order, uneven filling of the orbitals or slight distortion can give a site a gradient or an asymmetry that the structure's symmetry forbids. Where it makes a site's atoms differ, the largest is given. An NQR line leaves out the hyperfine field of that order, which would split it.", "The remaining notes are on the crystal's structure and ground state.", "Without a U, r²SCAN can turn an insulating oxide or halide with moments into a metal.", "r²SCAN can give a metal moments that are too large, or that the real one lacks, and can choose the wrong order."], "caution": "Some of these results are doubtful; see the notes after them.", "values": {"sites": {"Rb1": {"Vzz_1e21_V_per_m2": -9.62, "asymmetry": 0.26, "isotope": "87Rb", "quadrupole_coupling_size_MHz": 31.1, "highest_NQR_line_MHz": 15.7}, "Rb2": {"Vzz_1e21_V_per_m2": -2.32, "asymmetry": 0.36, "isotope": "87Rb", "quadrupole_coupling_size_MHz": 7.5, "highest_NQR_line_MHz": 3.83}, "Rb3": {"Vzz_1e21_V_per_m2": 2.28, "asymmetry": 0.96, "isotope": "87Rb", "quadrupole_coupling_size_MHz": 7.38, "highest_NQR_line_MHz": 4.21}, "Hg": {"Vzz_1e21_V_per_m2": 13.3, "asymmetry": 0.23, "Vzz_axis": "along c", "isotope": "201Hg", "quadrupole_coupling_size_MHz": 124, "highest_NQR_line_MHz": 62.6}, "F1": {"Vzz_1e21_V_per_m2": -6.65, "asymmetry": 0.88}, "F2": {"Vzz_1e21_V_per_m2": 7.56, "asymmetry": 0.84}, "F3": {"Vzz_1e21_V_per_m2": 14.8, "asymmetry": 0.07}, "F4": {"Vzz_1e21_V_per_m2": 25.5, "asymmetry": 0.02}}}, "structure": {"cell": {"a": 13.373, "b": 7.28, "c": 7.936, "beta": 92.97}, "sites": [["Rb", "2a", 0, 0, 0], ["Rb", "4i", 0.2591, 0, 0.7374], ["Rb", "4i", 0.2786, 0, 0.2609], ["Hg", "4h", 0, 0.2488, 0.5], ["F", "4i", 0.0353, 0, 0.6787], ["F", "4i", 0.4877, 0, 0.3168], ["F", "8j", 0.1551, 0.2443, 0.4752], ["F", "8j", 0.1775, 0.2316, 0.0022]], "relaxed_in": "r²SCAN", "starting_structure": "a calculated one from the Alexandria database"}, "ground_state": {"method": "r²SCAN", "program": "dft", "energy_above_hull_meV_per_atom": 72, "magnetic_order": "ferromagnetic", "kind_of_order_is_decided_in_this_method": false}, "notes_on_the_results": {"notes": ["At Rb1, Rb2, Rb3, F1, F2, F3 and F4, a coarser mesh of k-points may change the gradient by up to a quarter, or by 0.04 × 10²¹ V/m² where it is small.", "Where the asymmetry is near 1, Vzz's sign and axis say little.", "The remaining notes are on the crystal's structure and ground state.", "The magnetic order is undecided, since the lowest states are too close to rank with confidence."]}, "run_times": {"this_property": ["r²SCAN single point with electric field gradients (19 atoms, 560 k-points, spin-polarised): 80 s on 16 vCPUs (Intel Xeon).", "r²SCAN single point with electric field gradients on a coarser k-mesh as a check (19 atoms, 245 k-points, spin-polarised): 54 s on 16 vCPUs (Intel Xeon).", "Together these used 36 vCPU-minutes."]}}